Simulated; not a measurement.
{"title": "H₂O₂ breaking the last Si–Si back bond of (*Si)SiF₃, on Si(100)-(2×1), with one H on each dimer atom (after 2 HF)", "sort": "cleavage of the last back bond", "process": "chemical etching, by neutral molecules or atoms in a vacuum, with no ions, light or solvent", "equation": "(*Si)SiF₃ + H₂O₂(g) → *Si(OH) + SiF₃(OH)(g)", "notation": "A star marks an atom that is bound to the rest of the solid, a dot a dangling bond, and (g) one molecule or atom in the gas.", "surface": "Si(100)-(2×1), with one H on each dimer atom. On the reacting Si atom, F took the place of H. The surface had already been through (*Si)₂(*SiH)SiF + HF(g) → (*Si)₂SiF₂ + *SiH₂. Then came (*Si)₂SiF₂ + HF(g) → (*Si)SiF₃ + *SiH. Each earlier step gave the lowest such product that a search found, whatever its barrier.", "molecules": ["H₂O₂, hydrogen peroxide"], "series": [{"series": "A molecule breaks one of a surface atom's bonds (the proton's relay: none; the surface: Si(100)-(2×1), with one H on each dimer atom; the site: 1; the bond: to *Si (a back bond); the atom's end groups: F₃; the atom's bonds to the solid: 1; the earlier steps: 2 × HF)", "what_changes": "the etchant", "here": "H₂O₂"}, {"series": "A molecule breaks one of a surface atom's bonds (the etchant: H₂O₂; the proton's relay: none; the atom's end groups: F₃; the atom's bonds to the solid: 1; the earlier steps: 2 × HF; the kind of bond: one to the solid)", "what_changes": "the surface and its site", "here": "Si(100)-(2×1), with one H on each dimer atom; site 1; (*Si)SiF₃; bond to *Si (a back bond)"}, {"series": "A molecule breaks one of a surface atom's bonds (the etchant: H₂O₂; the proton's relay: none; the surface: Si(100)-(2×1), with one H on each dimer atom; the site: 1; the atom's end groups at first: F; the kind of bond: one to the solid; the earlier steps' gas: HF)", "what_changes": "the number of earlier steps on that atom, and where an atom has unlike bonds the one that breaks", "here": "2, (*Si)SiF₃, bond to *Si (a back bond)"}], "method": {"slab": "The slab was cut from the bulk crystal, with 7 atomic layers and an H-capped back. The lowest 2 layers and their H are held. For this record DFT relaxed all but the 32 held atoms of the slab's 84 (Si₅₆H₂₅F₃), in a periodic cell of 10.87 by 10.87 Å at 90° (1.18 nm²) that is 25 Å high.", "dft": "Plane-wave PAW DFT, with a cutoff of 570 eV (around which the plane waves fade out), a 2×2 mesh of k-points shifted from Γ by 0.5 and 0.5 of a step, Gaussian smearing of 0.01 eV and a dipole correction. Each gas is one molecule in a box, at the same cutoff. Structures were converged on r²SCAN+rVV10's own forces, to 0.03 eV/Å unless a doubt says otherwise, by our optimiser, in which a learned potential only chooses the next point. Each energy is then a single point with a search for lower electronic states, magnetic ones included. The values in HSE06-D3(BJ), rev-vdW-DF2, RPBE and ωB97M-V are such single points on r²SCAN+rVV10's structures, and not those methods' own minima or saddles. RPBE has no dispersion term, so can put a state that dispersion binds, as it does a large adsorbed molecule, far too high. The values on a finer k-mesh are single points on the same structures.", "search": "Paths were searched with the potential PET-MAD (PET-MAD-S 1.6, learned from r²SCAN without spin), with D3(BJ) added. From 1 choice of reacting atoms it relaxed 112 poses with the bonds half made, tried to climb from 20 of them to saddles, and drove the bonds from 26 other starts, and found 1 path. One of the lowest paths was then tried in DFT. A path, or another reaction altogether, may exist. Beside those counts, a second search from 39 new starts, with another learned potential, offered DFT no further path. Paths that begin after some other reaction were refused. That was so for 3 of the first search's tries, so another reaction may come first. The lowest product was also sought by a second search, from new starts. A further try sought open lines along which to lead the etchant to the bond, but none looked promising in PET-MAD, so DFT followed none.", "zero_point_terms": "They are harmonic, from the vibrations of 13 atoms at and around the reacting bonds, with all the others held.", "warnings": "The optimiser's points go through the program's interface for dynamics, which can warn of a trajectory's energy whenever the search jumps to an unrelated structure. A real change of electronic state at a given structure shows against its single point, and is then listed as a doubt."}, "known_errors": ["Where 17 saddles from the same search were set against experiments, mostly for small molecules on silicon and metals, r²SCAN+rVV10's energy from the gas was off by 0.38 eV on average (70% of their mean size), and too low in 16. Against seven measured activation energies of eliminations from silanes, halodisilanes and germanes in the gas, r²SCAN+rVV10 with zero-point terms was off by 0.18 eV on average (8%), and missed our mark on the changes between like reactions (0.28 eV off, or about 100% of their mean size). On those molecules ωB97M-V (7%) and CCSD(T) (5%) met our marks. The highest step of one atom's removal didn't predict the measured activation energies of eight whole etches of Si and SiO₂, and missed our mark. Three of those, all by halogens or their atoms, had a stage for which no path to a stable product was found, and the other five were off by 0.8 eV on average (about 80%).", "In a random 44 steps with a whole barrier, a harder search from another seed moved that by a mean 0.04 eV (3%), and lowered no highest saddle by over 0.05 eV, but in two it found only a barrier 0.3 or 0.5 eV (5 or 48%) higher. Of eight with a partial or stray path, it lowered one by 1.05 eV (75% of those barriers' mean). Of 11 with no barrier, it gave a saddle in one. ", "Energies are electronic ones, extrapolated to no smearing, with no zero-point, thermal or entropy terms and no spin–orbit coupling. They hold for this slab and coverage, and the slab's size wasn't varied for this case.", "A surface that earlier steps prepared may not be in its lowest form. ", "The earlier steps leave the group in a pit, where its neighbours' new atoms can press on it, and its leaving relieves that strain. "], "doubts": ["In this step both of the molecule's halves form new bonds. A step in which one atom is taken and the rest escapes as a radical wasn't searched, and may be easier.", "This is the flat monohydride, whereas a wafer that was last cleaned in HF is rougher and richer in H."], "reacting_bonds": {"mechanism_searched": "The reacting Si atom gains OH, and the Si atom from which it parts gains OH.", "where_the_product's_search_began": "directly", "bonds_to_form": ["Si49–O85", "Si48–O86"], "bonds_to_break": ["O85–O86", "Si49–Si48"]}, "outcome": "No path for this step was found, so the barrier is unknown. The search ended thus: “The etchant had already reacted where the path began.” The product is the lowest that a separate search with the potential found, relaxed by DFT. But a freer search for the etchant's first reaction there, which has a record of its own, did find a path on which this bond parts.", "values": [{"quantity": "barrier", "definition": "No path was found.", "eV": null}, {"quantity": "adsorption energy", "definition": "The energy of the adsorbed complex less that of the reactants apart. It's negative where the gas binds, before it reacts. Only places near the reacting sites were searched.", "eV": {"r²SCAN+rVV10": -0.36, "HSE06-D3(BJ)": -0.3, "rev-vdW-DF2": -0.3, "RPBE": 0.13, "ωB97M-V": -0.36, "r²SCAN+rVV10 on a finer k-mesh": -0.36}, "agreement": "The slab's 4 methods with dispersion agree on the sign, and span 0.06 eV, or 17% of r²SCAN+rVV10's value. RPBE, without dispersion, has the opposite sign to r²SCAN+rVV10.", "zero_point_term_to_add_eV": {"r²SCAN+rVV10": 0.04}}, {"quantity": "reaction energy", "definition": "The energy of the products apart less that of the reactants apart. It's negative where the step releases energy.", "eV": {"r²SCAN+rVV10": -5.19, "HSE06-D3(BJ)": -4.97, "rev-vdW-DF2": -4.88, "RPBE": -5.08, "ωB97M-V": -5.19, "r²SCAN+rVV10 on a finer k-mesh": -5.19}, "agreement": "The slab's 4 methods with dispersion agree on the sign, and span 0.31 eV, or 6% of r²SCAN+rVV10's value. RPBE, without dispersion, has the same sign as r²SCAN+rVV10.", "zero_point_term_to_add_eV": {"r²SCAN+rVV10": 0.01}}], "states": {"about": "All of these are r²SCAN+rVV10's, unless a key names another method. An atom's number is its place in the cell, and a bonded neighbour is any atom within about 1.3 times the sum of the covalent radii, which at a saddle can be a mere contact. Energies count from the surface before the step, with any arriving gas far away. Stiff vibrations are the harmonic ones above 1300 cm⁻¹, of the atoms around the reacting bonds alone. Bader's charges are left out where their basins were doubtful, and on a slab with covalent bonds between like atoms, where their signs can mislead. Löwdin's are on another scale, and are too positive by the electrons that their orbitals miss, as their mean shows. A slab's gap and edges are those of the whole thin slab at its k-points, surface states and underside included, so they aren't the material's own. Those points omit Γ, so they can overstate even the slab's gap, and serve only to compare states. Where a molecule has no bound empty level, its LUMO is a state of its box. The dipole is the whole cell's, and is positive where its positive end is on top.", "in_order": [{"state": "the surface before the step", "is": "a minimum", "lengths_Å": {"Si49–Si48": 2.33}, "stiff_vibrations_per_cm": [2176], "bonded_neighbours_Å": {"Si48": "Si49 2.33, Si56 2.36, Si33 2.37, Si36 2.38", "Si49": "F81 1.58, F80 1.59, F83 1.59, Si48 2.33"}, "loewdin_charges_e": {"Si48": -0.08, "Si49": 1.66, "mean of all atoms": 0.04}, "gap_eV": {"r²SCAN+rVV10": 1.81, "HSE06-D3(BJ)": 2.25}, "band_edges_from_the_vacuum_eV": {"r²SCAN+rVV10": {"highest_filled": -5.55, "lowest_empty": -3.74}, "HSE06-D3(BJ)": {"highest_filled": -5.82, "lowest_empty": -3.57}}, "dipole_e_Å": -0.16}, {"state": "the arriving gas", "is": "a molecule of H₂O₂", "lengths_Å": {"O85–O86": 1.45}, "stiff_vibrations_per_cm": [1335, 1441, 3756, 3760], "bonded_neighbours_Å": {"O85": "H87 0.97, O86 1.45", "O86": "H88 0.97, O85 1.45"}, "loewdin_charges_e": {"O85": -0.36, "O86": -0.36, "mean of all atoms": 0.04}, "homo_lumo_gap_eV": {"r²SCAN+rVV10": 5.96, "HSE06-D3(BJ)": 7.36}}, {"state": "the adsorbed complex", "is": "a minimum off the path, the lowest that was found with the gas whole, which may lie at another site", "energy_eV": -0.36, "lengths_Å": {"O85–O86": 1.45, "H87–F80": 1.96, "O86–Si52": 3.25}, "stiff_vibrations_per_cm": [1334, 1456, 2178, 3704, 3710], "bonded_neighbours_Å": {"Si52": "H82 1.48, H75 1.49, Si43 2.34, Si44 2.35", "F80": "Si49 1.60", "O85": "H87 0.97, O86 1.45", "O86": "H88 0.97, O85 1.45", "H87": "O85 0.97"}, "loewdin_charges_e": {"Si52": 0.29, "F80": -0.48, "O85": -0.35, "O86": -0.36, "H87": 0.42, "mean of all atoms": 0.04}, "gap_eV": {"r²SCAN+rVV10": 1.81, "HSE06-D3(BJ)": 2.25}, "dipole_e_Å": -0.28}, {"state": "the surface after the step", "is": "a minimum", "lengths_Å": {"Si48–O86": 1.67}, "stiff_vibrations_per_cm": [2149, 3808], "bonded_neighbours_Å": {"Si48": "O86 1.67, Si56 2.34, Si33 2.37, Si36 2.39", "O86": "H88 0.96, Si48 1.67"}, "loewdin_charges_e": {"Si48": 0.6, "O86": -0.73, "mean of all atoms": 0.04}, "gap_eV": {"r²SCAN+rVV10": 1.88, "HSE06-D3(BJ)": 2.31}, "band_edges_from_the_vacuum_eV": {"r²SCAN+rVV10": {"highest_filled": -5.2, "lowest_empty": -3.32}, "HSE06-D3(BJ)": {"highest_filled": -5.45, "lowest_empty": -3.14}}, "dipole_e_Å": 0.09}, {"state": "the leaving gas", "is": "a molecule of SiHOF₃", "lengths_Å": {"Si49–O85": 1.6}, "stiff_vibrations_per_cm": [3902], "bonded_neighbours_Å": {"Si49": "F80 1.56, F83 1.57, F81 1.57, O85 1.60", "O85": "H87 0.96, Si49 1.60"}, "loewdin_charges_e": {"Si49": 2.1, "O85": -0.77, "mean of all atoms": 0.06}, "homo_lumo_gap_eV": {"r²SCAN+rVV10": 8.54, "HSE06-D3(BJ)": 9.33}}]}, "structures": {"about": "Positions in Å of the reacting groups and the atoms that hold them, with the vacuum along +z. The minima and saddles are r²SCAN+rVV10's. The slab is periodic in its plane, so two bonded atoms may be printed a cell apart.", "the surface before the step": "Si33 -0.07 5.43 12.45; Si36 2.78 2.81 12.37; Si48 1.27 3.99 13.78; Si49 1.55 5.25 15.72; Si56 0.43 2.11 14.93; F80 0.11 5.21 16.39; F81 2.55 4.67 16.80; F83 1.84 6.82 15.65", "the surface after the step": "Si33 -0.04 5.42 12.46; Si36 2.74 2.81 12.36; Si48 1.24 3.96 13.82; Si56 0.42 2.08 14.94; O86 1.74 4.92 15.08; H88 2.28 4.49 15.76"}, "run_times": ["r²SCAN+rVV10 relaxation, with the learned potential PET-MAD choosing the steps, 18 runs (80 to 88 atoms): 23 to 94 s each on 16 vCPUs (AMD EPYC, Intel Xeon).", "r²SCAN+rVV10 single point, with a search for lower electronic states, 25 runs (80 to 88 atoms): 44 to 235 s each on 16 vCPUs (AMD EPYC, Intel Xeon).", "search for the lowest product with the learned potential PET-MAD and D3(BJ), 3 runs (82 to 88 atoms): 173 to 249 s each on 16 vCPUs (AMD EPYC, Intel Xeon).", "r²SCAN+rVV10 relaxation of a molecule in the DFT code, with the learned potential PET-MAD choosing the steps, 4 runs (2 to 6 atoms): 11 to 38 s each on 8 vCPUs (AMD EPYC).", "r²SCAN+rVV10 single point of a molecule in the DFT code, with a search for lower electronic states, 6 runs (2 to 6 atoms): 17 to 37 s each on 8 vCPUs (AMD EPYC).", "relaxations with the learned potential PET-MAD and D3(BJ) (84 atoms): 257 s on 8 vCPUs (AMD EPYC).", "search for the step's paths with the learned potential PET-MAD and D3(BJ), 2 runs (88 atoms): 2,463 to 6,167 s each on 16 vCPUs (AMD EPYC, Intel Xeon).", "starts for a second search with the learned potential PET-MAD and D3(BJ), 2 runs (88 atoms): 346 to 409 s each on 8 vCPUs (AMD EPYC).", "searches for saddles and their ends with a learned potential, and not DFT, 2 runs (88 atoms): 60 to 205 s each on one shared H100.", "r²SCAN+rVV10 search for saddles and their ends in the DFT code, with the learned potential PET-MAD choosing the steps, 2 runs (88 atoms): 1,238 to 1,391 s each on 16 vCPUs (AMD EPYC, Intel Xeon).", "first guesses at the step's saddles with the learned potential PET-MAD and D3(BJ) (88 atoms): 353 s on 16 vCPUs (AMD EPYC).", "relaxations with a learned potential, and not DFT (82 atoms): 27 s on one shared H100.", "checks of the proposed structures with the learned potential PET-MAD and D3(BJ) (88 atoms): 39 s on 8 vCPUs (AMD EPYC).", "rev-vdW-DF2 single point of a molecule in the DFT code, with a search for lower electronic states, 2 runs (4 to 6 atoms): 20 s each on 8 vCPUs (AMD EPYC).", "RPBE single point of a molecule in the DFT code, with a search for lower electronic states, 2 runs (4 to 6 atoms): 10 to 13 s each on 8 vCPUs (AMD EPYC).", "HSE06-D3(BJ) single point of a molecule in the DFT code, with a search for lower electronic states, 2 runs (4 to 6 atoms): 17 to 23 s each on 8 vCPUs (AMD EPYC).", "ωB97M-V single point of a molecule in the DFT code, with a search for lower electronic states, 2 runs (4 to 6 atoms): 41 to 62 s each on 8 vCPUs (AMD EPYC).", "rev-vdW-DF2 single point, with a search for lower electronic states, 4 runs (82 to 88 atoms): 37 to 67 s each on 16 vCPUs (AMD EPYC, Intel Xeon).", "RPBE single point, with a search for lower electronic states, 4 runs (82 to 88 atoms): 26 to 53 s each on 16 vCPUs (AMD EPYC).", "HSE06-D3(BJ) single point, with a search for lower electronic states, 2 runs (84 atoms): 14 to 16 s each on one H200.", "ωB97M-V single point, with a search for lower electronic states, 2 runs (82 to 84 atoms): 36 to 39 s each on one H200.", "HSE06-D3(BJ) single point, with a search for lower electronic states, 2 runs (82 to 88 atoms): 17 to 18 s each on one H100.", "r²SCAN+rVV10 force constants by finite differences in the DFT code, 7 runs (82 to 88 atoms): 335 to 1,483 s each on 16 vCPUs (AMD EPYC, Intel Xeon).", "r²SCAN+rVV10 force constants by finite differences in the DFT code, 2 runs (4 to 6 atoms): 91 to 153 s each on 8 vCPUs (AMD EPYC).", "ωB97M-V single point, with a search for lower electronic states (88 atoms): 38 s on one H100.", "rev-vdW-DF2 single points on 3 structures in the DFT code, with a search for lower electronic states (88 atoms): 237 s on 16 vCPUs (Intel Xeon).", "RPBE single points on 3 structures in the DFT code, with a search for lower electronic states (88 atoms): 174 s on 16 vCPUs (Intel Xeon).", "HSE06-D3(BJ) single points on 3 structures in the DFT code, with a search for lower electronic states (88 atoms): 56 s on one H200.", "r²SCAN+rVV10 single points on 3 structures in the DFT code, with a search for lower electronic states (88 atoms): 630 s on 16 vCPUs (AMD EPYC).", "single points of a molecule or a capped cluster in HSE06-D3(BJ), ωB97M-V, r²SCAN+rVV10, in a triple-zeta basis, in the DFT code, 5 runs (4 to 21 atoms): 6 to 25 s each on 8 vCPUs (AMD EPYC).", "CCSD(T) of a molecule or a capped cluster in a triple-zeta basis, with MP2 in a quadruple-zeta one, in the DFT code (17 atoms): 48 s on 16 vCPUs (AMD EPYC).", "CCSD(T) of a molecule or a capped cluster in a triple-zeta basis, with MP2 in a quadruple-zeta one, in the DFT code (4 atoms): 8 s on 8 vCPUs (AMD EPYC).", "CCSD(T) of a molecule or a capped cluster in a triple-zeta basis, with MP2 in a quadruple-zeta one, in the DFT code, 3 runs (21 atoms): 80 to 112 s each on 32 vCPUs (AMD EPYC, Intel Xeon).", "search for open lines to the bond with the learned potential PET-MAD and D3(BJ) (88 atoms): 1,004 s on 16 vCPUs (AMD EPYC)."]}